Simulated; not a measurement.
{"material": "amorphous SiO₂/largely crystalline HfO₂ with an oxide layer of 50% Ge and 50% Ho", "family": "dipole layers between amorphous silica and largely crystalline hafnia", "design": {"dopant": "Ho", "codopant": "Ge", "share": 50}, "added_cations_1e14_per_cm2": {"Ge": 3.63, "Ho": 3.63}, "method": "Learned potentials made this structure. NEP89 quenched the two films, and PET-MAD relaxed them, and then, with every mass set to 25 u, melted the middle of the stack at 5000 K, held it at 3200 K for 4.5 ps, cooled it to 1400 K in 9 ps and then to 100 K, and relaxed it. r²SCAN in our DFT code at 500 eV (PAW, Γ point, dipole correction) then relaxed it for up to 12 steps, towards 0.12 eV/Å. Atoms tagged 0 stayed where the potentials put them, and those tagged 2 moved as one body. The undoped stacks' and crystalline oxides' values were calculated beforehand in our DFT code, with the same PAW files. A threshold shift is the vacuum step of a blank, which is the same stack with a layer of HfO₂, less this stack's. The learned potential is poor for open 4f shells, so it melted Y in place of Ho, and only the DFT relaxation tells the two apart. There Ho is trivalent, with its 4f electrons held in the core, so their levels are left out of the gap.", "check_against_measurements": "This method missed its check: for six elements, differences between mean shifts were 0.32 V off, where 0.25 was allowed and predicting no change gives 0.44. That supports a large change's direction, and not its size. The other quantities are unchecked. No measured shift was compared for Ge. No measured shift was compared for Ho.", "limits": "There is no silicon channel, gate metal or fixed charge, and the layer was put at the interface by hand. The potentials have no explicit long-range electrostatics. PET-MAD's energies favour large dipoles more than r²SCAN's do, so it probably exaggerates differences between layers. The slab's free faces can set its gap. The melt's height is fixed by an assumed volume for each oxide, which the added thickness mostly repeats.", "note": "This is one small glass. Its step scatters from glass to glass by 0.6 to 1.2 V, depending on the layer, so only the mean of many is a prediction. A state's shares are as our DFT code divides it among the atoms, and another division would give other shares.", "caution": "Some of these results are doubtful; see the notes after them.", "zero_of_the_shifts": "The blank only adds HfO₂ to HfO₂, which should shift nothing, yet its vacuum step lies 0.26 ± 0.05 V from that of the stack with no layer, for an unknown cause. So the zero of these shifts is unsure by about that much, and those from the blank were mostly more negative than the measured ones. This layer's mean shift is negative from the blank and positive from the stack with no layer, so the calculation doesn't show which way it moves a threshold.", "threshold_shift_of_all_cells_V": {"mean": -0.225, "standard_error": 0.069, "cells": 126, "mean_from_the_stack_with_no_layer": 0.033}, "r2SCAN": {"vacuum_step_hafnia_less_silica_eV": -3.264, "slab_gap_eV": 2.821, "highest_filled_state_shares": {"O": 0.94, "Si": 0.03, "Hf": 0.0, "Ge": 0.0, "Ho": 0.03}, "lowest_empty_state_shares": {"O": 0.4, "Si": 0.0, "Hf": 0.6, "Ge": 0.0, "Ho": 0.0}, "threshold_shift_V": 2.299, "largest_force_left_eV_per_angstrom": 0.064, "dopants": {"Ge": {"effective_coordination_number": 3.92, "oxygen_bond_angstrom": 1.749, "share_of_its_oxygens_on_Si": 0.6, "share_of_its_oxygens_on_Hf": 0.27}, "Ho": {"effective_coordination_number": 4.85, "oxygen_bond_angstrom": 2.229, "share_of_its_oxygens_on_Si": 0.44, "share_of_its_oxygens_on_Hf": 0.5}}, "Si_O_Si_bridges": 38, "oxygens_on_one_Si": 21, "O_O_bonds": 0}, "HSE06_on_that_structure": {"vacuum_step_hafnia_less_silica_eV": -3.44, "slab_gap_eV": 3.856}, "structure_from_the_learned_potentials": {"cell_angstrom": [10.5, 10.5, 29.0], "elements": "O Si Si Si O O O Si O O O O O O O Si O O Si Si O O Si O O Si O O Si O Si O Si O Si O O O Si O O O O O Si Si O O O Si O O O O Si O O Si O O O O O Si O Si O Si Si Si O O O O Hf O O O Hf Hf O Hf O Hf Hf O O Hf O O O O Hf O O O O Hf Hf O O O Hf O O Hf O O O O Hf O Hf Hf O O Hf Hf Hf O O O O O O O O O Hf O O Hf Hf Hf Hf O O O O Hf O O O O O Ge O Ho O O O O Ge Ho O O Ho O O Ho O O O Ge Ge O", "tags": "0001010110010101001110110111000101111000000100001001010101111010110001011212121111122222121211121222222211212221121212112122121111212212112221111111111111111111111111", "positions_angstrom": [[7.743, 0.365, 5.489], [9.655, 6.299, 8.108], [7.18, 1.645, 6.364], [8.009, 7.226, 12.569], [1.966, 5.513, 5.691], [2.704, 4.026, 9.588], [10.245, 7.582, 7.323], [1.959, 9.211, 10.232], [1.352, 0.091, 10.783], [6.762, 8.245, 5.295], [7.498, 1.3, 7.942], [9.427, 0.944, 10.15], [8.402, 5.485, 7.457], [8.278, 0.109, 16.616], [0.429, 5.288, 8.029], [0.973, 2.24, 15.976], [3.124, 0.401, 6.716], [3.268, 7.054, 7.453], [4.935, 9.326, 15.13], [1.665, 4.047, 10.81], [6.914, 6.484, 11.669], [9.973, 4.476, 5.738], [2.994, 8.593, 12.901], [10.04, 0.486, 13.111], [5.882, 6.712, 7.282], [10.426, 6.775, 10.805], [6.997, 9.844, 10.017], [6.945, 1.467, 12.959], [1.796, 0.036, 7.585], [5.55, 1.588, 6.165], [4.544, 6.226, 8.04], [0.988, 7.948, 10.479], [3.195, 3.532, 8.132], [9.324, 6.689, 9.615], [6.593, 2.538, 14.046], [7.228, 3.988, 13.663], [8.075, 6.63, 14.12], [1.057, 1.199, 8.48], [6.973, 10.341, 8.491], [4.412, 6.795, 5.155], [4.245, 4.676, 7.658], [9.366, 8.758, 5.303], [4.045, 2.17, 8.241], [2.546, 4.176, 12.192], [7.913, 9.271, 5.884], [8.308, 4.665, 6.06], [7.144, 5.593, 5.256], [2.264, 9.379, 8.631], [0.696, 5.627, 13.918], [2.872, 6.86, 5.876], [5.365, 10.351, 8.133], [4.761, 6.687, 9.558], [7.734, 9.245, 7.532], [3.247, 8.951, 11.278], [6.051, 6.814, 5.67], [0.811, 2.694, 10.724], [7.751, 3.126, 6.034], [8.592, 1.719, 16.251], [2.218, 2.332, 14.887], [1.632, 9.078, 13.608], [3.094, 6.972, 12.905], [1.903, 3.441, 7.12], [9.582, 7.129, 12.114], [0.908, 4.65, 6.597], [0.728, 5.376, 10.899], [8.015, 9.233, 15.628], [0.64, 10.018, 6.614], [0.274, 8.526, 6.123], [4.538, 0.976, 7.283], [0.466, 1.258, 10.023], [1.712, 7.989, 5.485], [8.772, 2.188, 17.813], [3.358, 4.983, 14.665], [2.143, 5.771, 22.023], [10.044, 2.218, 19.652], [10.116, 2.276, 21.817], [3.629, 0.662, 19.04], [2.144, 9.272, 22.026], [4.788, 2.255, 19.719], [9.908, 5.552, 19.774], [5.975, 9.397, 18.215], [2.038, 4.058, 18.147], [3.408, 8.82, 18.01], [3.609, 9.27, 23.424], [6.274, 0.528, 22.322], [7.389, 2.279, 22.024], [4.861, 5.777, 21.84], [6.274, 7.526, 22.322], [4.345, 9.196, 13.59], [4.904, 0.524, 23.796], [1.092, 0.343, 15.757], [7.719, 4.028, 23.841], [10.166, 9.46, 19.728], [5.969, 4.118, 20.138], [0.856, 3.881, 19.99], [7.386, 9.277, 22.027], [4.027, 10.401, 15.962], [3.609, 2.27, 23.424], [8.866, 2.276, 23.405], [10.158, 7.526, 23.771], [7.718, 0.529, 23.839], [10.114, 5.775, 21.817], [3.608, 5.771, 23.422], [4.861, 9.276, 21.841], [0.48, 7.528, 20.09], [2.555, 0.006, 17.329], [2.461, 7.52, 23.84], [7.252, 2.26, 15.571], [2.461, 4.021, 23.84], [4.904, 7.522, 23.797], [1.029, 0.521, 22.305], [4.792, 7.848, 15.79], [1.932, 7.471, 18.41], [1.029, 4.021, 22.302], [2.034, 6.963, 16.391], [2.461, 0.52, 23.845], [4.136, 6.117, 16.326], [8.866, 5.775, 23.404], [4.579, 5.741, 19.766], [5.939, 7.547, 20.156], [10.159, 4.022, 23.773], [3.718, 3.679, 16.87], [10.156, 0.526, 23.772], [4.904, 4.024, 23.798], [8.411, 8.979, 18.976], [4.862, 2.278, 21.841], [5.96, 0.45, 20.251], [8.459, 4.908, 16.237], [4.552, 9.218, 19.68], [0.62, 5.724, 18.191], [2.144, 2.27, 22.026], [7.054, 7.606, 18.3], [1.028, 7.522, 22.302], [8.865, 9.275, 23.404], [7.292, 0.412, 18.651], [7.388, 5.776, 22.025], [3.353, 7.479, 20.044], [8.306, 6.156, 18.853], [7.719, 7.525, 23.839], [6.274, 4.027, 22.323], [10.114, 9.276, 21.817], [3.489, 3.778, 19.628], [0.801, 0.622, 20.195], [8.821, 3.835, 19.767], [5.793, 5.212, 15.622], [3.656, 3.272, 15.155], [8.784, 0.686, 19.958], [8.279, 0.245, 11.823], [9.48, 9.043, 14.925], [4.975, 2.568, 14.329], [7.83, 7.91, 16.512], [5.678, 6.007, 18.043], [2.273, 5.481, 13.31], [7.285, 4.145, 18.124], [0.92, 9.298, 18.128], [9.911, 2.111, 15.456], [0.024, 5.915, 15.851], [6.551, 9.643, 15.02], [6.187, 2.128, 18.3], [5.766, 8.044, 10.824], [3.201, 5.787, 18.21], [7.543, 8.773, 12.483], [1.42, 1.93, 17.638], [7.357, 5.23, 14.881], [0.334, 10.081, 14.284], [0.916, 3.91, 16.398]]}, "structure_after_r2SCAN": {"cell_angstrom": [10.5, 10.5, 29.0], "elements": "O Si Si Si O O O Si O O O O O O O Si O O Si Si O O Si O O Si O O Si O Si O Si O Si O O O Si O O O O O Si Si O O O Si O O O O Si O O Si O O O O O Si O Si O Si Si Si O O O O Hf O O O Hf Hf O Hf O Hf Hf O O Hf O O O O Hf O O O O Hf Hf O O O Hf O O Hf O O O O Hf O Hf Hf O O Hf Hf Hf O O O O O O O O O Hf O O Hf Hf Hf Hf O O O O Hf O O O O O Ge O Ho O O O O Ge Ho O O Ho O O Ho O O O Ge Ge O", "tags": "0001010110010101001110110111000101111000000100001001010101111010110001011212121111122222121211121222222211212221121212112122121111212212112221111111111111111111111111", "positions_angstrom": [[7.743, 0.365, 5.489], [9.655, 6.299, 8.108], [7.18, 1.645, 6.364], [8.02, 7.122, 12.539], [1.966, 5.513, 5.691], [2.702, 3.994, 9.591], [10.245, 7.582, 7.323], [1.973, 9.209, 10.226], [1.422, 0.111, 10.788], [6.762, 8.245, 5.295], [7.498, 1.3, 7.942], [9.45, 0.819, 10.129], [8.402, 5.485, 7.457], [8.312, -0.088, 16.558], [0.429, 5.288, 8.029], [1.01, 2.032, 15.908], [3.124, 0.401, 6.716], [3.268, 7.054, 7.453], [4.977, 9.103, 15.083], [1.645, 3.991, 10.783], [6.921, 6.424, 11.616], [9.973, 4.476, 5.738], [3.03, 8.444, 12.838], [10.044, 0.288, 13.074], [5.882, 6.712, 7.282], [10.454, 6.751, 10.806], [6.984, 9.796, 10.013], [7.013, 1.278, 12.968], [1.796, 0.036, 7.585], [5.55, 1.588, 6.165], [4.544, 6.226, 8.04], [0.972, 7.973, 10.517], [3.195, 3.532, 8.132], [9.35, 6.677, 9.626], [6.645, 2.37, 14.018], [7.298, 3.809, 13.627], [8.04, 6.497, 14.087], [1.057, 1.199, 8.48], [6.973, 10.341, 8.491], [4.412, 6.795, 5.155], [4.245, 4.676, 7.658], [9.366, 8.758, 5.303], [4.045, 2.17, 8.241], [2.522, 4.012, 12.176], [7.913, 9.271, 5.884], [8.308, 4.665, 6.06], [7.144, 5.593, 5.256], [2.264, 9.379, 8.631], [0.742, 5.504, 13.899], [2.872, 6.86, 5.876], [5.365, 10.351, 8.133], [4.756, 6.679, 9.562], [7.734, 9.245, 7.532], [3.27, 8.888, 11.252], [6.051, 6.814, 5.67], [0.723, 2.688, 10.682], [7.751, 3.126, 6.034], [8.63, 1.522, 16.193], [2.264, 2.143, 14.835], [1.688, 8.901, 13.598], [3.118, 6.824, 12.799], [1.903, 3.441, 7.12], [9.602, 7.025, 12.132], [0.908, 4.65, 6.597], [0.8, 5.379, 10.916], [8.064, 9.028, 15.567], [0.64, 10.018, 6.614], [0.274, 8.526, 6.123], [4.538, 0.976, 7.283], [0.469, 1.22, 10.01], [1.712, 7.989, 5.485], [8.815, 1.994, 17.752], [3.403, 4.825, 14.586], [2.13, 5.553, 21.965], [10.074, 2.005, 19.563], [10.103, 2.058, 21.758], [3.66, 0.455, 18.966], [2.131, 9.054, 21.968], [4.815, 2.038, 19.651], [9.923, 5.334, 19.712], [5.99, 9.177, 18.155], [2.056, 3.862, 18.069], [3.418, 8.61, 17.962], [3.596, 9.052, 23.365], [6.261, 0.309, 22.263], [7.376, 2.06, 21.966], [4.848, 5.558, 21.781], [6.261, 7.307, 22.264], [4.399, 8.987, 13.546], [4.891, 0.306, 23.738], [1.129, 0.157, 15.698], [7.706, 3.809, 23.782], [10.177, 9.243, 19.663], [5.987, 3.9, 20.09], [0.87, 3.675, 19.948], [7.373, 9.059, 21.968], [4.058, 10.176, 15.912], [3.596, 2.052, 23.365], [8.853, 2.057, 23.346], [10.145, 7.308, 23.713], [7.705, 0.31, 23.781], [10.102, 5.556, 21.758], [3.595, 5.552, 23.363], [4.848, 9.058, 21.782], [0.489, 7.308, 20.045], [2.58, -0.207, 17.255], [2.448, 7.302, 23.782], [7.283, 2.096, 15.557], [2.448, 3.802, 23.781], [4.892, 7.304, 23.738], [1.016, 0.302, 22.246], [4.832, 7.629, 15.753], [1.949, 7.26, 18.358], [1.016, 3.802, 22.243], [2.052, 6.747, 16.361], [2.448, 0.302, 23.786], [4.18, 5.889, 16.279], [8.853, 5.556, 23.346], [4.603, 5.517, 19.7], [5.952, 7.334, 20.102], [10.146, 3.804, 23.714], [3.736, 3.522, 16.784], [10.144, 0.307, 23.714], [4.892, 3.806, 23.74], [8.404, 8.763, 18.961], [4.849, 2.059, 21.782], [5.977, 0.231, 20.193], [8.494, 4.743, 16.201], [4.568, 9.003, 19.61], [0.631, 5.507, 18.134], [2.131, 2.051, 21.968], [7.076, 7.384, 18.237], [1.016, 7.303, 22.244], [8.852, 9.057, 23.346], [7.312, 0.191, 18.586], [7.375, 5.558, 21.966], [3.37, 7.26, 19.997], [8.31, 5.933, 18.823], [7.706, 7.307, 23.78], [6.261, 3.808, 22.264], [10.101, 9.057, 21.758], [3.514, 3.55, 19.543], [0.813, 0.402, 20.143], [8.842, 3.616, 19.685], [5.843, 4.992, 15.594], [3.69, 3.106, 15.064], [8.811, 0.479, 19.879], [8.295, 0.105, 11.762], [9.546, 8.836, 14.908], [5.022, 2.399, 14.272], [7.892, 7.727, 16.49], [5.709, 5.778, 17.998], [2.298, 5.352, 13.246], [7.331, 3.934, 18.051], [0.93, 9.085, 18.072], [9.946, 1.912, 15.395], [0.063, 5.707, 15.809], [6.585, 9.432, 15.002], [6.231, 1.924, 18.258], [5.782, 7.993, 10.798], [3.22, 5.583, 18.171], [7.59, 8.677, 12.501], [1.45, 1.735, 17.583], [7.397, 5.06, 14.832], [0.36, 9.883, 14.222], [0.939, 3.709, 16.333]]}, "notes_on_the_results": {"known_limit": "Where our DFT code holds a lanthanide's 4f shell in the core, it uses pslibrary's PAW files with an added f projector. That projector was set by agreement with VASP, so a repeat in VASP isn't wholly independent. "}, "run_times": ["melt and quench of 2 cells with the learned potential PET-MAD, 64 runs (166 atoms): 2,345 to 5,804 s each on 4 vCPUs (AMD EPYC, Intel Xeon).", "r²SCAN relaxation in our DFT code, 127 runs (166 atoms): 104 to 1,293 s each on 16 vCPUs (AMD EPYC, Intel Xeon).", "HSE06 single point in our DFT code, 4 runs (166 atoms): 643 to 992 s each on 16 vCPUs (AMD EPYC)."]}